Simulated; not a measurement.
{"formula": "Ca2CrN3", "space_group": "C2/c", "property": "band gap", "method": {"name": "HSE06, without phonons or spin–orbit coupling", "program": "dft", "known_error": "In our tests on 44 magnetic insulators of 3d metals, HSE06 missed the measured gap, mostly an edge of absorption, by 0.7 eV on average, and was usually too wide."}, "notes": ["Whether the gap is direct is judged in the zone of the magnetic cell, which is twice as large as the crystal's primitive cell and folds its bands.", "HSE06 can open a false gap in a magnetic chalcogenide, pnictide or intermetallic compound of V, Cr, Fe, Co or Ni that is really a metal, or make a real gap far too wide: in one of our tests three times the measured one.", "The remaining notes are on the crystal's structure and ground state.", "r²SCAN can choose the wrong magnetic order, or give one to a crystal that really has none."], "caution": "The crystal's structure or ground state is in some doubt; see the notes after the results.", "values": {"band_gap_eV": 1.37, "gap_type": "indirect", "least_direct_gap_eV": 1.45, "sizes_of_the_largest_moments_within_atomic_spheres_μB": {"Cr": 0.73}}, "structure": {"cell": {"a": 5.461, "b": 10.364, "c": 11.531, "beta": 91.29}, "sites": [["Ca", "8f", 0.2321, 0.1106, 0.4217], ["Ca", "8f", 0.2383, 0.2007, 0.854], ["Cr", "8f", 0.2388, 0.4988, 0.3383], ["N", "4e", 0, 0.0122, 0.25], ["N", "4e", 0, 0.5735, 0.25], ["N", "8f", 0.1995, 0.3355, 0.3679], ["N", "8f", 0.2226, 0.0936, 0.0389]], "relaxed_in": "r²SCAN", "starting_structure": "a guess, made by putting other elements into another crystal's structure, and relaxing or resizing it with learned potentials"}, "ground_state": {"method": "r²SCAN", "program": "dft", "energy_above_hull_meV_per_atom": 39, "band_gap_eV": 0.08, "magnetic_order": "antiferromagnetic"}, "notes_on_the_results": {"notes": ["The remaining notes are on the crystal's structure and ground state.", "The crystal lies 39 meV per atom above another structure of this formula, a measured one (COD 7012864) in space group P-1.", "Calculated moments can open a gap as narrow as this crystal's in one that is really a metal, as r²SCAN's do in TaSe₂, though a real gap may also be wider."]}, "run_times": {"this_property": ["HSE06 single point with band energies, 3 runs (48 atoms, 12 k-points, spin-polarised): from 2.0 min (bands at 7 k-points) to 2.5 min (bands at 15 k-points) on 32 vCPUs (AMD EPYC), summing to 6.7 min."]}}